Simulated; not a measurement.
{"formula": "PtSbSe", "space_group": "P3m1", "property": "relaxed structure and formation energy", "method": {"name": "r²SCAN", "program": "our DFT code", "known_error": "On compounds other than oxides and halides in our tests, it missed measured formation enthalpies by 0.06 eV per atom and volumes by 1.6% on average. Its competing phases and elements may have used any of our builds. Put on one zero, their energies agreed within 0.13 meV per atom in nine of ten, but about one magnetic run in fifty ended in another state."}, "notes": ["A learned potential took the relaxation's first steps, and DFT finished it. No distortion of lower symmetry was looked for, except any that an order of spins or orbitals brings, so the crystal may be unstable against one.", "The values with spin–orbit coupling rest on a further run, with no atom moved. All the others leave it out. In our tests on six compounds, our DFT code and VASP differed by 0.01 eV per atom on average in the coupling's effect on the formation energy.", "The hull is built from a list of measured and predicted phases of these elements, in the same method. Most of those were relaxed by a learned potential and then loosely by DFT, which in a few left the potential's cell as it was.", "In our tests the cohesive energies of 22 transition metals missed by 0.4 eV per atom on average, and a compound carries its elements' errors in proportion.", "The states at the Fermi level are averaged over about 0.1 eV.", "The formation energy is relative to fcc Pt, rhombohedral Sb and trigonal Se."], "structure": {"cell": {"a": 3.916, "c": 4.981}, "sites": [["Pt", "1a", 0, 0, 0], ["Sb", "1b", "1/3", "2/3", 0.2707], ["Se", "1c", "2/3", "1/3", 0.7356]], "relaxed_in": "r²SCAN", "before_relaxation": {"source": "a calculated one from the Alexandria database", "space_group": "P3m1", "cell": {"a": 3.94, "c": 4.987}, "sites": [["Pt", "1a", 0, 0, 0], ["Sb", "1b", "1/3", "2/3", 0.2762], ["Se", "1c", "2/3", "1/3", 0.7366]]}}, "values": {"formation_energy_eV_per_atom": -0.39, "energy_above_hull_meV_per_atom": 104, "cohesive_energy_eV_per_atom": 3.97, "band_gap_eV": 0.0, "states_at_fermi_level_per_eV_per_atom": 0.4, "unenhanced_sommerfeld_coefficient_mJ_per_K2_per_mol_of_atoms": 0.95, "density_g_per_cm3": 9.94, "volume_Å3_per_atom": 22.05, "magnetic_order": "none", "formation_energy_with_spin_orbit_eV_per_atom": -0.375, "band_gap_with_spin_orbit_eV": 0.0, "states_at_fermi_level_with_spin_orbit_per_eV_per_atom": 0.4, "dimensions_of_bonding": 3, "is_polar": true, "nearest_neighbours_Å": {"Pt–Se": 2.62, "Pt–Sb": 2.63}, "neighbours": {"Pt": "3 Se at 2.62 Å and 3 Sb at 2.63 Å", "Sb": "3 Pt at 2.63 Å and 3 Se at 3.24 Å [3 more Se at 3.50 Å]", "Se": "3 Pt at 2.62 Å and 3 Sb at 3.24 Å [SePt₃ trigonal pyramid]"}, "shortest_distances_of_other_pairs_Å": {"Pt–Pt": 3.92, "Sb–Sb": 3.92}, "lowest_mixture_of_other_formulas": [{"formula": "PtSb2", "space_group": "Pa-3", "share_of_atoms": 0.5, "formation_energy_eV_per_atom": -0.53, "structure_is_from": "the Materials Project"}, {"formula": "PtSe2", "space_group": "P-3m1", "share_of_atoms": 0.5, "formation_energy_eV_per_atom": -0.458, "structure_is_from": "the Materials Project"}], "energy_above_that_mixture_meV_per_atom": 104}, "notes_on_the_results": {"notes": ["Through its 3 Se, Pt shares edges with 3 Sb, and corners with 6 Pt (Pt–Se–Pt 97°) and 3 Sb. Through its 3 Se, Sb shares edges with 3 Pt, and corners with 3 Pt and 6 Sb (Sb–Se–Sb 74°).", "The strongest bonds, judged by their lengths, form layers, but the longer bonds between those, of which the shortest is Sb–Se at 3.24 Å, add up to enough for the network to count as three-dimensional. They wouldn't if all were about 0.1 Å longer, so calling it three-dimensional says little about how firmly the layers hold.", "Another structure of this formula, one from the Materials Project in space group P2_13, lies 82 meV per atom below the crystal. That structure has a formation energy of −0.472 eV per atom and 21.8 Å³ per atom, and is listed with 12 atoms in its primitive cell. On its own mesh of k-points, that structure's gap is zero in r²SCAN. The Materials Project or the COD lists a sample in that space group.", "No lower state came from starting with parallel spins."]}, "run_times": {"relaxation_and_ground_state": ["The learned potential PET-MAD, first guess at the structure, which DFT may not use (3 atoms): 17 s on 4 vCPUs (AMD EPYC).", "Our DFT code, r²SCAN single point, 4 runs (3 atoms): from 11 s (144 k-points, spin-polarised) to 17 s (486 k-points, spin-polarised, light settings) on 4 vCPUs (Intel Xeon), summing to 54 s.", "Our DFT code, r²SCAN relaxation (3 atoms, 800 k-points, 8 steps): 32 s on 4 vCPUs (Intel Xeon).", "Our DFT code, r²SCAN relaxation (3 atoms, 3,757 k-points, 6 steps): 26 s on 16 vCPUs (Intel Xeon).", "Our DFT code, r²SCAN single point with band energies (3 atoms, 800 k-points, bands at 406 k-points): 24 s on 4 vCPUs (Intel Xeon).", "Our DFT code, r²SCAN single point with density of states (3 atoms, 2,304 k-points): 32 s on 4 vCPUs (Intel Xeon).", "Our DFT code, r²SCAN+SOC single point with density of states (3 atoms, 2,304 k-points): 23 s on 16 vCPUs (Intel Xeon).", "Together these used 24 vCPU-minutes."]}}